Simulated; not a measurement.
{"formula": "LiIn5O8", "space_group": "F-43m", "property": "orbital make-up of the electronic states", "method": {"name": "r²SCAN, with Löwdin's projections of the states", "program": "our DFT code", "known_error": "In our tests on 61 crystals, our DFT code and VASP agreed within 0.05 eV on a centre and 1 point on a share nine times in ten, but another choice of orbitals often changes a share by 10 to 60% of itself, and typically moves a centre by 0.1 eV, or by 0.3 for an early metal's d and 0.7 for a metal's p."}, "notes": ["Our DFT code projects the states on free atoms' orbitals, made orthogonal by Löwdin's method, and our own script averages over energy, so counts and shares are approximate.", "A shell's centre is the mean energy of the middle 80% of its filled states, over all its element's atoms, and its marks are the means around their 10% and 90% points. Its count includes its share of the bonds, so a formally empty shell has one too.", "What a shell has below the lowest energy that is counted, as in the 2s bands of N, O and F, is left out, so its count can be short.", "Energies are from the valence-band top, and states are counted down to −12 eV, or −17 for In 5s. A shell may have gaps between its marks, so its centre is a mean and needn't be a level. Weight in a distant band can pull a mark far out, and the centre too.", "The shares of the highest filled and the lowest empty state are means over any states that are degenerate with them. Those within 0.3 eV can differ, since a flatter band nearby can outweigh that state.", "The rest of the states lies in shells that aren't named, such as most elements' outer s, or in no orbital, as between the atoms. At the lowest empty state it is so large that the named shells are a poor description. Most metals' empty p shells aren't projected on, so their neighbours' counts and shares take in part of that weight.", "These states are calculated without spin–orbit coupling, which would split In 5p.", "The remaining notes are on the crystal's structure and ground state.", "The gap of an oxide of Zn, Cd, In or tetravalent Sn in r²SCAN is often half the real one."], "values": {"filled_shells": {"In 5s": {"electrons_per_atom": 0.6, "centre_eV": -4.36, "lower_mark_eV": -5.5, "upper_mark_eV": -2.8}, "In 5p": {"electrons_per_atom": 0.7, "centre_eV": -2.71, "lower_mark_eV": -4.5, "upper_mark_eV": -1.0}, "O 2p": {"electrons_per_atom": 5.0, "centre_eV": -1.82, "lower_mark_eV": -4.3, "upper_mark_eV": -0.2}}, "shares_within_0.3_eV_of_the_valence_band_top_percent": {"O 2p": 95, "In 5p": 1, "the rest": 4}, "shares_within_0.3_eV_of_the_conduction_band_bottom_percent": {"In 5s": 50, "O 2p": 8, "In 5p": 5, "the rest": 36}, "shares_of_the_highest_filled_state_percent": {"O 2p": 95, "In 5p": 1, "the rest": 4}, "shares_of_the_lowest_empty_state_percent": {"In 5s": 54, "In 5p": 4, "O 2p": 3, "the rest": 40}}, "structure": {"cell": {"a": 9.034}, "sites": [["Li", "4a", 0, 0, 0], ["In", "4c", 0.25, 0.25, 0.25], ["In", "16e", 0.6283, 0.6283, 0.6283], ["O", "16e", 0.384, 0.384, 0.384], ["O", "16e", 0.8669, 0.8669, 0.8669]], "relaxed_in": "r²SCAN", "starting_structure": "a calculated one from the Alexandria database"}, "ground_state": {"method": "r²SCAN", "program": "our DFT code", "energy_above_hull_meV_per_atom": 56, "magnetic_order": "none"}, "run_times": {"this_property": ["Our DFT code, r²SCAN single point with density of states (14 atoms, 5×5×5 k-mesh, 11×11×11 k-mesh for the density of states): 18 s on 16 vCPUs (Intel Xeon)."]}}